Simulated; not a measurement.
{"series": "Wet etching by H₂SO₄, with 3 further water molecules: SiF₃ bound to another Si through O", "what_changes": "the group that leaves", "about": "These values are gathered from the members' own records, and the series may have further members that aren't given here. A pair of members is compared in the methods that have both. The methods disagree on it if two put it in opposite orders, each by more than any stated margin, and it's otherwise too close to tell if one is within that margin. Signs are counted likewise. A percentage is null where the mean size is within the margin. Agreement between methods doesn't show that they're right.", "quantities": [{"quantity": "the free-energy barrier at 25 °C, in kJ/mol, as the largest rise from the separate reactants, their complex or an intermediate", "methods_and_checks": ["Each cluster is a free molecule, whose name gives the bond that breaks after a dash, or as atoms 1 and 2 of its SMILES, and one step's rate isn't a film's etch rate. The functionals' values are def2-TZVPD single points by PySCF 2.15.1, in SMD water unless another continuum is named, on B3LYP-D4's structures, which a learned potential proposed, and with B3LYP-D4's vibrations. Any CCSD(T) is Psi4 1.11's DLPNO, with MP2's correction to the basis limit and ωB97M-V's solvation. The separate reactants are the cluster alone, and the etchant with its waters, each at 1 mol/L but for water, which is pure. Every method's barrier is along the path whose top is the lowest found by ωB97M-V, though it may start from a minimum beside that path, and every method's highest free energy is on that same path, which needn't be the lowest by the other methods. These calculations missed their check against measurements. ωB97M-V's barriers are 13 kJ/mol (17%) off on average for molecules in water, and order 49 of 53 clearly different pairs rightly, but its differences are about as far off as the measured ones are large. Against films' etch rates it's 27 kJ/mol (30%) off for Si, Ge and their compounds, and 44 (54%) too low for metals' oxides. It orders only 24 of 35 clear pairs of films rightly, and wrongly makes nitride faster than silica in dilute HF, and Ge slower than Si in H₂O₂.", "The etchant's parts start together, and the cost of bringing them together from a dilute bath is left out."], "members": [{"member": "SiF₃–OSiH₃", "note": "Associative. Its zero leaves out the coming together of HSO₄⁻ and H₃O⁺ from a dilute bath, whose free energy is +21 kJ/mol by ωB97M-V at 1 mol/L, from three waters round each.", "ωB97M-V": 65.6, "PBE0-D3(BJ)": 68.4, "r²SCAN-D4": 62.9, "LC-ωPBE-D3(BJ)": 69.8, "ωB97M-V in C-PCM": 67.0}, {"member": "SiF₃–OSi(OH)₃", "note": "Associative. Its zero leaves out the coming together of HSO₄⁻ and H₃O⁺ from a dilute bath, whose free energy is +21 kJ/mol by ωB97M-V at 1 mol/L, from three waters round each.", "ωB97M-V": 58.3, "PBE0-D3(BJ)": 64.1, "r²SCAN-D4": 57.9, "LC-ωPBE-D3(BJ)": 60.6, "ωB97M-V in C-PCM": 62.3}], "agreement": {"margin": 4.0, "all methods": {"on_each_member's_sign": {"agree": 2, "disagree": 0}, "on_each_pair's_order": {"agree": 1, "disagree": 0}}, "PBE0-D3(BJ) against ωB97M-V": {"on_each_member's_sign": {"agree": 2, "disagree": 0}, "on_each_pair's_order": {"agree": 1, "disagree": 0}, "mean_difference": 4.3, "mean_absolute_difference_as_percent_of_the_mean_size": 6.9, "mean_absolute_difference_in_changes_between_members_as_percent_of_their_mean_size": 41.1}, "r²SCAN-D4 against ωB97M-V": {"on_each_member's_sign": {"agree": 2, "disagree": 0}, "on_each_pair's_order": {"agree": 1, "disagree": 0}, "mean_difference": -1.55, "mean_absolute_difference_as_percent_of_the_mean_size": 2.5, "mean_absolute_difference_in_changes_between_members_as_percent_of_their_mean_size": 31.5}, "LC-ωPBE-D3(BJ) against ωB97M-V": {"on_each_member's_sign": {"agree": 2, "disagree": 0}, "on_each_pair's_order": {"agree": 1, "disagree": 0}, "mean_difference": 3.25, "mean_absolute_difference_as_percent_of_the_mean_size": 5.2, "mean_absolute_difference_in_changes_between_members_as_percent_of_their_mean_size": 26.0}, "ωB97M-V in C-PCM against ωB97M-V": {"on_each_member's_sign": {"agree": 2, "disagree": 0}, "on_each_pair's_order": {"agree": 1, "disagree": 0}, "mean_difference": 2.7, "mean_absolute_difference_as_percent_of_the_mean_size": 4.4, "mean_absolute_difference_in_changes_between_members_as_percent_of_their_mean_size": 35.6}}}, {"quantity": "the path's highest free energy above the separate reactants at 25 °C, in kJ/mol", "methods_and_checks": ["Each cluster is a free molecule, whose name gives the bond that breaks after a dash, or as atoms 1 and 2 of its SMILES, and one step's rate isn't a film's etch rate. The functionals' values are def2-TZVPD single points by PySCF 2.15.1, in SMD water unless another continuum is named, on B3LYP-D4's structures, which a learned potential proposed, and with B3LYP-D4's vibrations. Any CCSD(T) is Psi4 1.11's DLPNO, with MP2's correction to the basis limit and ωB97M-V's solvation. The separate reactants are the cluster alone, and the etchant with its waters, each at 1 mol/L but for water, which is pure. Every method's barrier is along the path whose top is the lowest found by ωB97M-V, though it may start from a minimum beside that path, and every method's highest free energy is on that same path, which needn't be the lowest by the other methods. These calculations missed their check against measurements. ωB97M-V's barriers are 13 kJ/mol (17%) off on average for molecules in water, and order 49 of 53 clearly different pairs rightly, but its differences are about as far off as the measured ones are large. Against films' etch rates it's 27 kJ/mol (30%) off for Si, Ge and their compounds, and 44 (54%) too low for metals' oxides. It orders only 24 of 35 clear pairs of films rightly, and wrongly makes nitride faster than silica in dilute HF, and Ge slower than Si in H₂O₂.", "The etchant's parts start together, and the cost of bringing them together from a dilute bath is left out."], "members": [{"member": "SiF₃–OSiH₃", "ωB97M-V": 65.6, "PBE0-D3(BJ)": 68.4, "r²SCAN-D4": 62.9, "LC-ωPBE-D3(BJ)": 69.8, "ωB97M-V in C-PCM": 67.0}, {"member": "SiF₃–OSi(OH)₃", "ωB97M-V": 58.3, "PBE0-D3(BJ)": 64.1, "r²SCAN-D4": 57.9, "LC-ωPBE-D3(BJ)": 60.6, "ωB97M-V in C-PCM": 62.3}], "agreement": {"margin": 4.0, "all methods": {"on_each_member's_sign": {"agree": 2, "disagree": 0}, "on_each_pair's_order": {"agree": 1, "disagree": 0}}, "PBE0-D3(BJ) against ωB97M-V": {"on_each_member's_sign": {"agree": 2, "disagree": 0}, "on_each_pair's_order": {"agree": 1, "disagree": 0}, "mean_difference": 4.3, "mean_absolute_difference_as_percent_of_the_mean_size": 6.9, "mean_absolute_difference_in_changes_between_members_as_percent_of_their_mean_size": 41.1}, "r²SCAN-D4 against ωB97M-V": {"on_each_member's_sign": {"agree": 2, "disagree": 0}, "on_each_pair's_order": {"agree": 1, "disagree": 0}, "mean_difference": -1.55, "mean_absolute_difference_as_percent_of_the_mean_size": 2.5, "mean_absolute_difference_in_changes_between_members_as_percent_of_their_mean_size": 31.5}, "LC-ωPBE-D3(BJ) against ωB97M-V": {"on_each_member's_sign": {"agree": 2, "disagree": 0}, "on_each_pair's_order": {"agree": 1, "disagree": 0}, "mean_difference": 3.25, "mean_absolute_difference_as_percent_of_the_mean_size": 5.2, "mean_absolute_difference_in_changes_between_members_as_percent_of_their_mean_size": 26.0}, "ωB97M-V in C-PCM against ωB97M-V": {"on_each_member's_sign": {"agree": 2, "disagree": 0}, "on_each_pair's_order": {"agree": 1, "disagree": 0}, "mean_difference": 2.7, "mean_absolute_difference_as_percent_of_the_mean_size": 4.4, "mean_absolute_difference_in_changes_between_members_as_percent_of_their_mean_size": 35.6}}}, {"quantity": "the free energy of the whole reaction with the neutral reagent, between separate molecules with no explicit water at 25 °C, in kJ/mol", "methods_and_checks": ["Each cluster is a free molecule, whose name gives the bond that breaks after a dash, or as atoms 1 and 2 of its SMILES, and one step's rate isn't a film's etch rate. The functionals' values are def2-TZVPD single points by PySCF 2.15.1, in SMD water unless another continuum is named, on B3LYP-D4's structures, which a learned potential proposed, and with B3LYP-D4's vibrations. Any CCSD(T) is Psi4 1.11's DLPNO, with MP2's correction to the basis limit and ωB97M-V's solvation. The separate reactants are the cluster alone, and the etchant with its waters, each at 1 mol/L but for water, which is pure.", "Against eight measured equilibria, ωB97M-V's net reactions are 28 kJ/mol (109%) too favourable for the four in which HF replaces a borate's OH, and 6 (47%) off on average for the rest."], "members": [{"member": "SiF₃–OSiH₃", "ωB97M-V": 51.1, "PBE0-D3(BJ)": 51.5, "r²SCAN-D4": 49.2, "LC-ωPBE-D3(BJ)": 52.9, "CCSD(T)": 52.2, "ωB97M-V in C-PCM": 50.3}, {"member": "SiF₃–OSi(OH)₃", "ωB97M-V": 48.9, "PBE0-D3(BJ)": 49.6, "r²SCAN-D4": 48.2, "LC-ωPBE-D3(BJ)": 50.3, "CCSD(T)": 49.7, "ωB97M-V in C-PCM": 48.7}], "agreement": {"margin": 4.0, "all methods": {"on_each_member's_sign": {"agree": 2, "disagree": 0}, "on_each_pair's_order": {"agree": 0, "disagree": 0, "too_close_to_tell": 1}}, "PBE0-D3(BJ) against ωB97M-V": {"on_each_member's_sign": {"agree": 2, "disagree": 0}, "on_each_pair's_order": {"agree": 0, "disagree": 0, "too_close_to_tell": 1}, "mean_difference": 0.55, "mean_absolute_difference_as_percent_of_the_mean_size": 1.1, "mean_absolute_difference_in_changes_between_members_as_percent_of_their_mean_size": null}, "r²SCAN-D4 against ωB97M-V": {"on_each_member's_sign": {"agree": 2, "disagree": 0}, "on_each_pair's_order": {"agree": 0, "disagree": 0, "too_close_to_tell": 1}, "mean_difference": -1.3, "mean_absolute_difference_as_percent_of_the_mean_size": 2.6, "mean_absolute_difference_in_changes_between_members_as_percent_of_their_mean_size": null}, "LC-ωPBE-D3(BJ) against ωB97M-V": {"on_each_member's_sign": {"agree": 2, "disagree": 0}, "on_each_pair's_order": {"agree": 0, "disagree": 0, "too_close_to_tell": 1}, "mean_difference": 1.6, "mean_absolute_difference_as_percent_of_the_mean_size": 3.2, "mean_absolute_difference_in_changes_between_members_as_percent_of_their_mean_size": null}, "CCSD(T) against ωB97M-V": {"on_each_member's_sign": {"agree": 2, "disagree": 0}, "on_each_pair's_order": {"agree": 0, "disagree": 0, "too_close_to_tell": 1}, "mean_difference": 0.95, "mean_absolute_difference_as_percent_of_the_mean_size": 1.9, "mean_absolute_difference_in_changes_between_members_as_percent_of_their_mean_size": null}, "ωB97M-V in C-PCM against ωB97M-V": {"on_each_member's_sign": {"agree": 2, "disagree": 0}, "on_each_pair's_order": {"agree": 0, "disagree": 0, "too_close_to_tell": 1}, "mean_difference": -0.5, "mean_absolute_difference_as_percent_of_the_mean_size": 1.0, "mean_absolute_difference_in_changes_between_members_as_percent_of_their_mean_size": null}}}]}